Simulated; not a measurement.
{"series": "On MgCl₂(10-14), one Mg atom takes one acac after another", "what_changes": "their number", "about": "These values are gathered from the members' own records, and the series may have further members that aren't given here. A pair of members is compared in the methods that have both. The methods disagree on it if two put it in opposite orders, each by more than any stated margin, and it's otherwise too close to tell if one is within that margin. Signs are counted likewise. A percentage is null where the mean size is within the margin. Agreement between methods doesn't show that they're right.", "quantities": [{"quantity": "the energy to take up the last ligand from its acid, in eV", "methods_and_checks": ["A model of a step in thermal atomic layer etching. Materials and reagents are varied systematically, so this pair needn't be a known or workable etch. Each value is the energy of its equation's right side less the left, so a large positive one is a very unfavourable step. What isn't in square brackets is a gas. Each gas is the one written molecule, though some would condense or form dimers, as those of Al and Ga do strongly. Plane-wave PAW DFT, with no zero-point terms. Learned potentials proposed the structures, r²SCAN+rVV10 converged them, and any other method is a single point on those. RPBE has no dispersion term, so can put a state that dispersion binds, as it does a large adsorbed molecule, far too high. This sort missed our check against the temperatures at which chlorosilanes and TiCl₄ begin to etch fluoride powders, which tests only an order. Over 17 cases, the energy of an atom's whole removal from one flat face in r²SCAN+rVV10 put 28 of 38 like pairs (74%) in the measured order, where the mark was 75% and chance gives 50%. Those cases rest on seven slabs, and no other ligand or sort of surface was tested. With two or more ligands on the atom, one search alone can miss a far lower form. "], "members": [{"member": "1", "note": "[surface] + Hacac → [Mg with 1 acac] + HCl. acac is acetylacetonate.", "r²SCAN+rVV10": -0.13, "HSE06-D3(BJ)": -0.08, "rev-vdW-DF2": -0.09, "RPBE": 0.37, "ωB97M-V": -0.23}, {"member": "2", "note": "[Mg with 1 acac] + Hacac → [Mg with 2 acac] + HCl. acac is acetylacetonate.", "r²SCAN+rVV10": -0.26, "HSE06-D3(BJ)": -0.18, "rev-vdW-DF2": -0.2, "RPBE": 0.62, "ωB97M-V": -0.35}], "agreement": {"margin": 0.03, "all methods but RPBE": {"on_each_member's_sign": {"agree": 2, "disagree": 0}, "on_each_pair's_order": {"agree": 1, "disagree": 0}}, "all methods": {"on_each_member's_sign": {"agree": 0, "disagree": 2}, "on_each_pair's_order": {"agree": 0, "disagree": 1}}, "HSE06-D3(BJ) against r²SCAN+rVV10": {"on_each_member's_sign": {"agree": 2, "disagree": 0}, "on_each_pair's_order": {"agree": 1, "disagree": 0}, "mean_difference": 0.065, "mean_absolute_difference_as_percent_of_the_mean_size": 33.3, "mean_absolute_difference_in_changes_between_members_as_percent_of_their_mean_size": 23.1}, "rev-vdW-DF2 against r²SCAN+rVV10": {"on_each_member's_sign": {"agree": 2, "disagree": 0}, "on_each_pair's_order": {"agree": 1, "disagree": 0}, "mean_difference": 0.05, "mean_absolute_difference_as_percent_of_the_mean_size": 25.6, "mean_absolute_difference_in_changes_between_members_as_percent_of_their_mean_size": 15.4}, "ωB97M-V against r²SCAN+rVV10": {"on_each_member's_sign": {"agree": 2, "disagree": 0}, "on_each_pair's_order": {"agree": 1, "disagree": 0}, "mean_difference": -0.095, "mean_absolute_difference_as_percent_of_the_mean_size": 48.7, "mean_absolute_difference_in_changes_between_members_as_percent_of_their_mean_size": 7.7}, "RPBE against r²SCAN+rVV10": {"on_each_member's_sign": {"agree": 0, "disagree": 2}, "on_each_pair's_order": {"agree": 0, "disagree": 1}, "mean_difference": 0.69, "mean_absolute_difference_as_percent_of_the_mean_size": 353.8, "mean_absolute_difference_in_changes_between_members_as_percent_of_their_mean_size": 292.3}}}, {"quantity": "the energy for the atom to leave with its ligands, in eV", "methods_and_checks": ["A model of a step in thermal atomic layer etching. Materials and reagents are varied systematically, so this pair needn't be a known or workable etch. Each value is the energy of its equation's right side less the left, so a large positive one is a very unfavourable step. What isn't in square brackets is a gas. Each gas is the one written molecule, though some would condense or form dimers, as those of Al and Ga do strongly. Plane-wave PAW DFT, with no zero-point terms. Learned potentials proposed the structures, r²SCAN+rVV10 converged them, and any other method is a single point on those. RPBE has no dispersion term, so can put a state that dispersion binds, as it does a large adsorbed molecule, far too high. This sort missed our check against the temperatures at which chlorosilanes and TiCl₄ begin to etch fluoride powders, which tests only an order. Over 17 cases, the energy of an atom's whole removal from one flat face in r²SCAN+rVV10 put 28 of 38 like pairs (74%) in the measured order, where the mark was 75% and chance gives 50%. Those cases rest on seven slabs, and no other ligand or sort of surface was tested. With two or more ligands on the atom, one search alone can miss a far lower form. "], "members": [{"member": "1", "note": "[Mg with 1 acac] → [vacancy] + MgCl(acac).", "r²SCAN+rVV10": 2.83, "HSE06-D3(BJ)": 2.9, "rev-vdW-DF2": 2.53, "RPBE": 1.09, "ωB97M-V": 2.91}, {"member": "2", "note": "[Mg with 2 acac] → [vacancy] + Mg(acac)₂.", "r²SCAN+rVV10": 2.6, "HSE06-D3(BJ)": 2.63, "rev-vdW-DF2": 2.29, "RPBE": 0.13, "ωB97M-V": 2.76}], "agreement": {"margin": 0.03, "all methods but RPBE": {"on_each_member's_sign": {"agree": 2, "disagree": 0}, "on_each_pair's_order": {"agree": 1, "disagree": 0}}, "all methods": {"on_each_member's_sign": {"agree": 2, "disagree": 0}, "on_each_pair's_order": {"agree": 1, "disagree": 0}}, "HSE06-D3(BJ) against r²SCAN+rVV10": {"on_each_member's_sign": {"agree": 2, "disagree": 0}, "on_each_pair's_order": {"agree": 1, "disagree": 0}, "mean_difference": 0.05, "mean_absolute_difference_as_percent_of_the_mean_size": 1.8, "mean_absolute_difference_in_changes_between_members_as_percent_of_their_mean_size": 17.4}, "rev-vdW-DF2 against r²SCAN+rVV10": {"on_each_member's_sign": {"agree": 2, "disagree": 0}, "on_each_pair's_order": {"agree": 1, "disagree": 0}, "mean_difference": -0.305, "mean_absolute_difference_as_percent_of_the_mean_size": 11.2, "mean_absolute_difference_in_changes_between_members_as_percent_of_their_mean_size": 4.3}, "ωB97M-V against r²SCAN+rVV10": {"on_each_member's_sign": {"agree": 2, "disagree": 0}, "on_each_pair's_order": {"agree": 1, "disagree": 0}, "mean_difference": 0.12, "mean_absolute_difference_as_percent_of_the_mean_size": 4.4, "mean_absolute_difference_in_changes_between_members_as_percent_of_their_mean_size": 34.8}, "RPBE against r²SCAN+rVV10": {"on_each_member's_sign": {"agree": 2, "disagree": 0}, "on_each_pair's_order": {"agree": 1, "disagree": 0}, "mean_difference": -2.1, "mean_absolute_difference_as_percent_of_the_mean_size": 77.5, "mean_absolute_difference_in_changes_between_members_as_percent_of_their_mean_size": 317.4}}}, {"quantity": "the energy of the whole removal from this site, in eV", "methods_and_checks": ["A model of a step in thermal atomic layer etching. Materials and reagents are varied systematically, so this pair needn't be a known or workable etch. Each value is the energy of its equation's right side less the left, so a large positive one is a very unfavourable step. What isn't in square brackets is a gas. Each gas is the one written molecule, though some would condense or form dimers, as those of Al and Ga do strongly. Plane-wave PAW DFT, with no zero-point terms. Learned potentials proposed the structures, r²SCAN+rVV10 converged them, and any other method is a single point on those. RPBE has no dispersion term, so can put a state that dispersion binds, as it does a large adsorbed molecule, far too high. This sort missed our check against the temperatures at which chlorosilanes and TiCl₄ begin to etch fluoride powders, which tests only an order. Over 17 cases, the energy of an atom's whole removal from one flat face in r²SCAN+rVV10 put 28 of 38 like pairs (74%) in the measured order, where the mark was 75% and chance gives 50%. Those cases rest on seven slabs, and no other ligand or sort of surface was tested. With two or more ligands on the atom, one search alone can miss a far lower form. "], "members": [{"member": "1", "note": "[surface] + Hacac → [vacancy] + MgCl(acac) + HCl.", "r²SCAN+rVV10": 2.7, "HSE06-D3(BJ)": 2.82, "rev-vdW-DF2": 2.44, "RPBE": 1.46, "ωB97M-V": 2.68}, {"member": "2", "note": "[surface] + 2 Hacac → [vacancy] + Mg(acac)₂ + 2 HCl.", "r²SCAN+rVV10": 2.21, "HSE06-D3(BJ)": 2.37, "rev-vdW-DF2": 2.0, "RPBE": 1.12, "ωB97M-V": 2.18}], "agreement": {"margin": 0.03, "all methods but RPBE": {"on_each_member's_sign": {"agree": 2, "disagree": 0}, "on_each_pair's_order": {"agree": 1, "disagree": 0}}, "all methods": {"on_each_member's_sign": {"agree": 2, "disagree": 0}, "on_each_pair's_order": {"agree": 1, "disagree": 0}}, "HSE06-D3(BJ) against r²SCAN+rVV10": {"on_each_member's_sign": {"agree": 2, "disagree": 0}, "on_each_pair's_order": {"agree": 1, "disagree": 0}, "mean_difference": 0.14, "mean_absolute_difference_as_percent_of_the_mean_size": 5.7, "mean_absolute_difference_in_changes_between_members_as_percent_of_their_mean_size": 8.2}, "rev-vdW-DF2 against r²SCAN+rVV10": {"on_each_member's_sign": {"agree": 2, "disagree": 0}, "on_each_pair's_order": {"agree": 1, "disagree": 0}, "mean_difference": -0.235, "mean_absolute_difference_as_percent_of_the_mean_size": 9.6, "mean_absolute_difference_in_changes_between_members_as_percent_of_their_mean_size": 10.2}, "ωB97M-V against r²SCAN+rVV10": {"on_each_member's_sign": {"agree": 2, "disagree": 0}, "on_each_pair's_order": {"agree": 1, "disagree": 0}, "mean_difference": -0.025, "mean_absolute_difference_as_percent_of_the_mean_size": 1.0, "mean_absolute_difference_in_changes_between_members_as_percent_of_their_mean_size": 2.0}, "RPBE against r²SCAN+rVV10": {"on_each_member's_sign": {"agree": 2, "disagree": 0}, "on_each_pair's_order": {"agree": 1, "disagree": 0}, "mean_difference": -1.17, "mean_absolute_difference_as_percent_of_the_mean_size": 47.5, "mean_absolute_difference_in_changes_between_members_as_percent_of_their_mean_size": 30.6}}}, {"quantity": "the energy of the whole removal from the bulk crystal, in eV", "methods_and_checks": ["A model of a step in thermal atomic layer etching. Materials and reagents are varied systematically, so this pair needn't be a known or workable etch. Each value is the energy of its equation's right side less the left, so a large positive one is a very unfavourable step. What isn't in square brackets is a gas. Each gas is the one written molecule, though some would condense or form dimers, as those of Al and Ga do strongly. Plane-wave PAW DFT, with no zero-point terms. Learned potentials proposed the structures, r²SCAN+rVV10 converged them, and any other method is a single point on those. RPBE has no dispersion term, so can put a state that dispersion binds, as it does a large adsorbed molecule, far too high. This sort missed our check against the temperatures at which chlorosilanes and TiCl₄ begin to etch fluoride powders, which tests only an order. Over 17 cases, the energy of an atom's whole removal from one flat face in r²SCAN+rVV10 put 28 of 38 like pairs (74%) in the measured order, where the mark was 75% and chance gives 50%. Those cases rest on seven slabs, and no other ligand or sort of surface was tested. With two or more ligands on the atom, one search alone can miss a far lower form. "], "members": [{"member": "1", "note": "[Mg's share of the crystal] + Hacac → MgCl(acac) + HCl.", "r²SCAN+rVV10": 2.02, "HSE06-D3(BJ)": 2.13, "rev-vdW-DF2": 1.79, "RPBE": 1.0, "ωB97M-V": 1.99}, {"member": "2", "note": "[Mg's share of the crystal] + 2 Hacac → Mg(acac)₂ + 2 HCl.", "r²SCAN+rVV10": 1.54, "HSE06-D3(BJ)": 1.68, "rev-vdW-DF2": 1.35, "RPBE": 0.66, "ωB97M-V": 1.48}], "agreement": {"margin": 0.03, "all methods but RPBE": {"on_each_member's_sign": {"agree": 2, "disagree": 0}, "on_each_pair's_order": {"agree": 1, "disagree": 0}}, "all methods": {"on_each_member's_sign": {"agree": 2, "disagree": 0}, "on_each_pair's_order": {"agree": 1, "disagree": 0}}, "HSE06-D3(BJ) against r²SCAN+rVV10": {"on_each_member's_sign": {"agree": 2, "disagree": 0}, "on_each_pair's_order": {"agree": 1, "disagree": 0}, "mean_difference": 0.125, "mean_absolute_difference_as_percent_of_the_mean_size": 7.0, "mean_absolute_difference_in_changes_between_members_as_percent_of_their_mean_size": 6.3}, "rev-vdW-DF2 against r²SCAN+rVV10": {"on_each_member's_sign": {"agree": 2, "disagree": 0}, "on_each_pair's_order": {"agree": 1, "disagree": 0}, "mean_difference": -0.21, "mean_absolute_difference_as_percent_of_the_mean_size": 11.8, "mean_absolute_difference_in_changes_between_members_as_percent_of_their_mean_size": 8.3}, "ωB97M-V against r²SCAN+rVV10": {"on_each_member's_sign": {"agree": 2, "disagree": 0}, "on_each_pair's_order": {"agree": 1, "disagree": 0}, "mean_difference": -0.045, "mean_absolute_difference_as_percent_of_the_mean_size": 2.5, "mean_absolute_difference_in_changes_between_members_as_percent_of_their_mean_size": 6.3}, "RPBE against r²SCAN+rVV10": {"on_each_member's_sign": {"agree": 2, "disagree": 0}, "on_each_pair's_order": {"agree": 1, "disagree": 0}, "mean_difference": -0.95, "mean_absolute_difference_as_percent_of_the_mean_size": 53.4, "mean_absolute_difference_in_changes_between_members_as_percent_of_their_mean_size": 29.2}}}]}